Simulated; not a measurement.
{"step": "Co(Me-amd)2* → Co(Me-amd)* + Me-amd*", "covered_by": "Co*, 9 in the cell, or 6.1 a nm²", "abbreviations": {"Me-amd": "N,N'-dimethylacetamidinate, C4H9N2"}, "face": "CoSi₂(111)", "about": "Part of a network of reactions for the thermal atomic layer deposition of CoSi2 on itself. The slab was cut from the crystal at rev-vdW-DF2's lattice (a = 5.349 Å), and is 10.7 Å thick, with its lowest 50% of atoms held and Si outermost. In rev-vdW-DF2 it had the lowest surface energy of 18 endings of 9 low-index faces that aren't polar, each in its smallest cell, at chemical potentials midway between those of the film's equilibria with its two neighbouring solids. In rev-vdW-DF2's tests of this slab with Cl, CO and an adatom, a finer k-mesh than the energies' moved an energy of adsorption by up to 0.02 eV (1.6%), a wider cell (where the site was the same) by 0.01 eV (1.2%), and more held layers by 0.09 eV (7.5%), where the percentages are of those energies' mean size.", "method": "Plane-wave PAW DFT in our DFT code. rev-vdW-DF2 made the structures and vibrations, from starts that learned potentials proposed, and r²SCAN+rVV10, optB88-vdW and RPBE are single points on those structures. optB88-vdW is close kin to rev-vdW-DF2, so their agreement shows little. RPBE has no dispersion, so it binds large fragments too weakly, to the slab and to each other. A star marks what is adsorbed. Energies are electronic, with no zero-point energy unless they say so. PET-MAD ran with D3 dispersion. The slab is Co48Si96, with its lowest 72 atoms held, in a cell of 1.49 nm² by 30 Å, with a dipole correction. Its k-mesh is 2×2 shifted for structures and 3×3 shifted for energies, which are extrapolated from a Gaussian smearing of 0.2 eV. Each energy had a search for lower electronic states. rev-vdW-DF2's also tested for a magnet, and the other methods have spin only where it found one. But r²SCAN+rVV10, which favours magnets, was tried with spin on this layer in any case. In a bond or a structure the slab's atoms are marked (s) and the layer's (l), and z is from the slab's highest atom under the layer alone. Atoms count as bonded within 1.22 times the sum of their covalent radii plus 0.1 Å, and hollows of different stacking aren't told apart. Wavenumbers are with the slab held still, so by the reduced mass the stretch of a bond to one of its atoms is too low, by up to about half where that atom is much the lighter. The layer is held still too, so the stretch of a heavy atom's bond to one of its light atoms can be several times too low. The layer serves as the surface. Its atoms stay near their places in the lowest arrangement found in which all touch the slab, and none of the slab's moves by over about 1.8 Å. Each energy is taken against that layer alone. Whatever the equation names is added to the whole layer. Whether such a layer would form, or last at a process's temperature, isn't tested here. Each reactant and product is at its lowest found, in a cell of its own with the whole layer.", "the_layer_alone_in_rev-vdW-DF2": {"copies_by_their_bonds": {"Co to 3 Co and 4 Si": 9}}, "search": "The learned potential PET-MAD began 32 scans, and refined the lowest. DFT tried 1 of its lowest paths, and a lower one may exist. Moves between sites are taken to be faster than the step.", "known_errors": ["Against 15 barriers of small molecules on Ru, Rh, Ir and NiAl, derived from measurements (three are those of functionals that match molecular beams, one of them RPBE), the mean absolute error was 0.41 eV (46% of the mean size) in rev-vdW-DF2, 0.50 (55%) in r²SCAN+rVV10, 0.35 (39%) in optB88-vdW and 0.16 (18%) in RPBE. On average rev-vdW-DF2 put the 7 from the gas 0.56 eV (77%) too low, the 5 splittings on the surface 0.29 eV (31%) too low and the 3 recombinations 0.28 eV (22%) too high. In rev-vdW-DF2, 29 differences between them of over 0.2 eV (0.87 on average) were 58% off, and 86% had the right sign. So rev-vdW-DF2 missed our pass mark (0.2 eV and 25%, with differences under 50% off and 85% right in sign). RPBE met it. Trends between faces are barely tested. No measured case had a halogen, a precursor or a large ligand, or was on Mo or a silicide.", "In all 26 whole reactions that were checked against tabulated enthalpies (of metal halides, carbonyls and RuO₄), all four methods put the way from the gaseous precursor to the film too far uphill, by a mean 1.6 to 1.9 eV a molecule (47% to 57% of the mean size). Their spread doesn't show this error, and how it's shared among the steps is unknown.", "That check is of clean faces. Among spectators only two values were checked, water's binding among O on Ru and CO's barrier to burning among O on Rh (with 0.44 of a layer, against the measured 0.5), and the mean absolute error was 0.18 eV (20% of the mean size) in rev-vdW-DF2, 0.33 (37%) in r²SCAN+rVV10, 0.18 (21%) in optB88-vdW and 0.27 (30%) in RPBE. These are too few for a pass.", "A lower arrangement may exist. A fragment that is no step's reactant has seldom had such a start.", "Of 161 random states and tops on covered faces, a search twice as long from another seed found one lower by over 0.1 eV for 29 (18%), by 1.12 eV at most, and only a higher one for 25. It found one for 1 of the 2 that had none.", "In 14 random cases with no spin in the narrower cells, VASP's r²SCAN+rVV10 gave the saddles' heights over their two ends within 0.008 eV of this program's on average (1.0% of their mean size), and 0.04 eV at worst."], "outcome": "The top is a saddle that was converged on DFT's forces, with a negative curvature along its mode. DFT relaxations from its two sides gave the structures before and after it. Those could stop at 0.05 eV/Å, so either may be a shelf and no true minimum. It's the highest point of a path of several stages, not all of which DFT followed. The reactants are still whole on both sides of this saddle, so it only changes how they're bound. A further search went on from there towards the products, and its top lies 0.84 eV lower in rev-vdW-DF2.", "top_above_the_reactants_eV": {"covered": {"rev-vdW-DF2": 0.87, "r²SCAN+rVV10": 0.38, "optB88-vdW": 0.87, "RPBE": 0.74, "range": "0.49 eV, 69% of their mean size (0.49 eV without RPBE)"}}, "top_above_the_free_molecule_eV": {"covered": {"rev-vdW-DF2": -3.29, "r²SCAN+rVV10": -3.67, "optB88-vdW": -3.27, "RPBE": -0.48, "range": "3.19 eV, 119% of their mean size (0.40 eV without RPBE)", "signs": "agree"}}, "rates": {"about": "By transition-state theory, at kT/h over the highest in free energy of the top and the two sides, with no tunnelling, diffusion or count of equivalent paths. Where two fragments meet, a constant is per site, and is to be multiplied by both coverages. The adsorbate's atoms vibrate harmonically on a rigid slab, with imaginary modes and those under 50 cm⁻¹ raised to that, which understates the entropy of what is loosely bound. They leave out the layer's own vibrations and the entropy of its arrangements. The products apart have no energy here, so no rise to them is counted.", "°C": [200, 300, 400], "forward": {"rev-vdW-DF2_zero_point_change_to_the_top_eV": -0.09, "rev-vdW-DF2_prefactor_over_the_top_at_300_°C_per_s": "3.6e+13", "log10_rate_constant_per_s": {"rev-vdW-DF2": [5.1, 6.6, 7.7], "r²SCAN+rVV10": [10.4, 11.0, 11.4], "optB88-vdW": [5.1, 6.7, 7.7], "RPBE": [6.5, 7.8, 8.7], "range": [5.3, 4.4, 3.7], "range_without_RPBE": [5.3, 4.4, 3.7]}}, "from_the_gas": {"about": "Of an ideal gas that is trapped at every collision, and then either leaves or takes this step, on 15 sites a nm².", "collisions_per_site_and_s_at_10_Pa": [5300.0, 4800.0, 4500.0], "log10_chance_per_collision": {"rev-vdW-DF2": [0.0, 0.0, 0.0], "r²SCAN+rVV10": [0.0, 0.0, 0.0], "optB88-vdW": [0.0, 0.0, 0.0], "RPBE": [-5.1, -5.9, -6.4], "range": [5.1, 5.9, 6.4], "range_without_RPBE": [0.0, 0.0, 0.0]}}}, "in_rev-vdW-DF2": {"apart": {"Co(Me-amd)2*": "Co to 2 Co and 1 Si; N to 1 Co (×3); C to 1 Co"}, "along_the_path": {"before": {"eV_against_the_top_on_the_structures_mesh": -0.43, "parting_Co1–N12_Å": 1.93, "bonded": "Co to 2 Co and 1 Si; N to 1 Co (×3); C to 1 Co"}, "top": {"eV_against_the_top_on_the_structures_mesh": 0.0, "parting_Co1–N12_Å": 1.97, "bonded": "Co to 2 Co and 1 Si; N to 1 Co (×2); C to 1 Co; N to 1 Co and 1 Si"}, "after": {"eV_against_the_top_on_the_structures_mesh": -1.0, "parting_Co1–N12_Å": 2.99, "bonded": "Co to 3 Co and 3 Si; N to 1 Co (×2); C to 1 Co; N to 1 Co and 1 Si"}}, "at_the_top": {"bonds_to_the_slab_Å": {"Co1–Si(s)": [2.35], "Co1–Co(l)": [2.42, 2.63], "N12–Co(l)": [1.99], "N21–Co(l)": [1.96], "C22–Co(l)": [2.04], "N27–Si(s)": [1.96], "N27–Co(l)": [2.05]}, "own_bonds_Å": {"Co1–N6": 1.99, "C2–N6": 1.45, "N6–C7": 1.3, "C7–C8": 1.49, "Co1–N12": 1.97, "C7–N12": 1.4, "N12–C13": 1.47, "Co1–N21": 1.91, "C17–N21": 1.46, "N21–C22": 1.4, "C22–C23": 1.5, "C22–N27": 1.48, "N27–C28": 1.47}, "bader_charge_e": -0.66, "bader_charges_e": {"Co1": 0.68, "C2": 0.33, "N6": -1.15, "C7": 0.96, "C8": -0.0, "N12": -1.05, "C13": 0.32, "C17": 0.34, "N21": -1.06, "C22": 0.56, "C23": 0.01, "N27": -1.2, "C28": 0.3}, "work_function_eV": {"the_layer_alone": 4.77, "with_it": 3.5}, "moment_of_the_cell_μB": 1.3, "wavenumbers_cm-1": "275i 51i 60 79 87 94 102 114 130 132 149 167 183 192 200 202 214 225 238 241 246 270 299 308 322 331 339 377 413 469 484 525 551 589 597 726 770 868 915 965 999 1013 1021 1051 1064 1074 1078 1085 1097 1104 1120 1128 1131 1161 1265 1290 1328 1348 1362 1373 1381 1389 1391 1409 1411 1415 1419 1424 1428 1430 1432 1436 1442 1446 1574 2660 2879 2882 2898 2899 2906 2935 2943 2956 2958 2977 2996 3002 3014 3018 3021 3036 3054", "structure_Å": "Co1 0.00 0.00 1.93; C2 -1.51 -2.74 2.87; H3 -1.30 -3.76 2.51; H4 -1.72 -2.78 3.96; H5 -2.42 -2.38 2.36; N6 -0.42 -1.83 2.59; C7 0.84 -2.13 2.74; C8 1.40 -3.41 3.25; H9 2.38 -3.28 3.73; H10 1.57 -4.10 2.38; H11 0.71 -3.92 3.93; N12 1.62 -1.07 2.27; C13 2.86 -0.78 3.02; H14 3.27 0.17 2.66; H15 3.62 -1.55 2.82; H16 2.67 -0.71 4.10; C17 -2.57 1.15 3.16; H18 -3.37 1.83 2.83; H19 -2.95 0.12 3.08; H20 -2.31 1.36 4.21; N21 -1.38 1.26 2.32; C22 -0.84 2.50 1.97; C23 -1.36 3.79 2.54; H24 -0.93 4.65 2.01; H25 -2.45 3.86 2.48; H26 -1.07 3.87 3.61; N27 0.63 2.39 1.80; C28 1.41 2.53 3.04; H29 1.44 3.59 3.37; H30 2.45 2.22 2.84; H31 1.00 1.91 3.85; Si(s) 0.69 1.36 0.14; Co(l) -1.56 1.44 0.39; Co(l) 1.69 -0.67 0.33; Co(l) 1.63 3.36 0.29"}}, "notes": ["Each method takes the free molecule at its own lowest spin, with 1 unpaired electron in rev-vdW-DF2, but 3 in r²SCAN+rVV10. On the surface they all began from rev-vdW-DF2's spin, so one that favours another may bind it too weakly, by up to several tenths of an eV.", "On the clean face's lowest proposed path DFT found no saddle, as it only falls towards the products, so there is no top to compare.", "Co(Me-amd)2* is bound differently on the clean face (Co to 2 Co and 4 Si; N to 1 Si (×2)), so the two faces' values are of unlike states."], "doubts": ["Some of these results are doubtful; see the notes after them."], "notes_on_the_results": {"doubts": ["Co(Me-amd)2* has a moment in r²SCAN+rVV10 that differs from rev-vdW-DF2's by over 2 μB, so that energy may include the slab's own magnetism.", "The layer alone has a moment in r²SCAN+rVV10 that differs from rev-vdW-DF2's by over 2 μB, so that energy may include the slab's own magnetism."]}, "run_times": ["a search for a fragment's layers with the learned potential PET-MAD (179 atoms): 6,278 s on 16 vCPUs (AMD EPYC).", "anneals by molecular dynamics, and relaxations with a learned potential, and not DFT (153 atoms): 101 s on one shared H100.", "relaxations with a learned potential, and not DFT (153 atoms): 1 s on one shared H100.", "rev-vdW-DF2 relaxation of a slab in our DFT code, 4 runs (153 atoms): 255 to 503 s each on 16 vCPUs (AMD EPYC, Intel Xeon).", "rev-vdW-DF2 single point on a slab in our DFT code, with a search for lower electronic states, 3 runs (153 atoms): 82 to 1,539 s each on 16 vCPUs (AMD EPYC, Intel Xeon).", "a search for a fragment's poses with the learned potential PET-MAD (184 atoms): 3,709 s on 16 vCPUs (AMD EPYC).", "a search for a step's saddles with the learned potential PET-MAD, 2 runs (184 atoms): 3,330 to 5,566 s each on 16 vCPUs (Intel Xeon).", "rev-vdW-DF2 search for a saddle and its ends in our DFT code, with the learned potential PET-MAD choosing the steps, 2 runs (184 atoms): 3,664 to 12,616 s each on 16 vCPUs (AMD EPYC, Intel Xeon).", "r²SCAN+rVV10 single point on a slab in our DFT code, with a search for lower electronic states (153 atoms): 297 s on 16 vCPUs (AMD EPYC).", "optB88-vdW single point on a slab in our DFT code, with a search for lower electronic states (153 atoms): 361 s on 16 vCPUs (Intel Xeon).", "RPBE single point on a slab in our DFT code, with a search for lower electronic states (153 atoms): 279 s on 16 vCPUs (Intel Xeon).", "r²SCAN+rVV10 single point on a slab in our DFT code, with a search for lower electronic states, 2 runs (153 to 184 atoms): 686 to 3,938 s each on 32 vCPUs (AMD EPYC, Intel Xeon).", "rev-vdW-DF2 single point on a slab in our DFT code, with a search for lower electronic states (184 atoms): 1,029 s on 32 vCPUs (Intel Xeon).", "optB88-vdW single point on a slab in our DFT code, with a search for lower electronic states (184 atoms): 644 s on 32 vCPUs (Intel Xeon).", "RPBE single point on a slab in our DFT code, with a search for lower electronic states (184 atoms): 1,046 s on 32 vCPUs (Intel Xeon).", "rev-vdW-DF2 force constants of an adsorbate by finite differences in our DFT code, 6 runs (184 atoms): 1,518 to 4,140 s each on 16 vCPUs (AMD EPYC, Intel Xeon)."]}